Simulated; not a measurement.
{"formula": "Zr3P2", "space_group": "Pnma", "property": "Bader charges", "method": {"name": "r²SCAN, with Bader's analysis of the density", "program": "our DFT code", "known_error": "In our tests on over 100 crystals, our DFT code's and VASP's mean charges of an element differed by 0.01 e in the median, and by about 0.3 e at most, in perchlorates, where our DFT code's match a calculation with all the electrons."}, "notes": ["Sites are numbered by element in the order of the structure's list, and are given only where an element's atoms differ by 0.05 e or more.", "A Bader charge is not an oxidation state: in a salt it's usually smaller, and in an alloy it also counts how the atoms share the space.", "Our own script averages the atoms' charges, and gives any maximum of the density on a bond between two like atoms of a non-metal or metalloid to those atoms.", "Electrons between the atoms, as in an electride, count as an atom's unless the density has a maximum there."], "values": {"mean_charges_e": {"Zr": 1.28, "P": -1.92}, "charges_of_unlike_sites_e": {"Zr1": 1.39, "Zr2": 1.23, "Zr3": 1.22}, "mean_basin_volumes_Å3": {"Zr": 15.8, "P": 23.2}}, "structure": {"cell": {"a": 10.288, "b": 3.675, "c": 9.929}, "sites": [["Zr", "4c", 0.0456, 0.25, 0.1271], ["Zr", "4c", 0.2177, 0.25, 0.7986], ["Zr", "4c", 0.3772, 0.25, 0.0651], ["P", "4c", 0.3074, 0.25, 0.5011], ["P", "4c", 0.4758, 0.25, 0.82]], "relaxed_in": "r²SCAN", "starting_structure": "a calculated one from the Open Quantum Materials Database"}, "ground_state": {"method": "r²SCAN", "program": "our DFT code", "energy_above_hull_meV_per_atom": 0, "magnetic_order": "none"}, "run_times": {"this_property": ["Our DFT code, r²SCAN single point with Bader charges (20 atoms, 264 k-points): 21 s on 16 vCPUs (Intel Xeon)."]}}